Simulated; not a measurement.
{"formula": "Fe2MnAl", "space_group": "P4/mmm", "property": "electric field gradients and quadrupole couplings", "method": {"name": "r²SCAN", "program": "dft", "known_error": "In our tests on 74 crystals, none a known magnet or with a U, 83 quadrupole couplings lay typically 10% from the measured ones, but small ones can be far off, and in four salts with nearly degenerate d orbitals Fe's Mössbauer splittings were mostly 1.6 to 3 times too large."}, "notes": ["The gradients are for atoms at rest. Vzz is the tensor's principal value of largest size. A coupling is the size of eQVzz/h, for the isotope's tabulated quadrupole moment Q (Stone, IAEA, INDC(NDS)-0833, 2021).", "The gradients are those of the magnetic state, whose order, uneven filling of the orbitals or slight distortion can give a site a gradient or an asymmetry that the structure's symmetry forbids. Where it makes a site's atoms differ, the largest is given. An NQR line leaves out the hyperfine field of that order, which would split it.", "The remaining notes are on the crystal's structure and ground state.", "r²SCAN puts the magnetic metals Cr, Fe and Co too low in energy beside many of their compounds, so one that has been made can seem unstable, most of all where that element is among its competing phases.", "r²SCAN can give a metal moments that are too large, or that the real one lacks, and can choose the wrong order."], "caution": "Some of these results are doubtful; see the notes after them.", "values": {"sites": {"Fe": {"Vzz_1e21_V_per_m2": -3.87, "asymmetry": 0.53}, "Mn": {"Vzz_1e21_V_per_m2": -5.96, "asymmetry": 0.0, "isotope": "55Mn", "quadrupole_coupling_size_MHz": 47.5, "highest_NQR_line_MHz": 14.3}, "Al": {"Vzz_1e21_V_per_m2": -0.17, "asymmetry": 0.0, "Vzz_axis": "along c", "isotope": "27Al", "quadrupole_coupling_size_MHz": 0.588, "highest_NQR_line_MHz": 0.177}}}, "structure": {"cell": {"a": 3.583, "c": 3.929}, "sites": [["Fe", "2e", 0, 0.5, 0.5], ["Mn", "1a", 0, 0, 0], ["Al", "1c", 0.5, 0.5, 0]], "relaxed_in": "r²SCAN", "starting_structure": "a calculated one from the Open Quantum Materials Database"}, "ground_state": {"method": "r²SCAN", "program": "dft", "energy_above_hull_meV_per_atom": 37, "magnetic_order": "ferromagnetic"}, "notes_on_the_results": {"notes": ["By Löwdin's projections, Al's p orbital along the axis of Vzz holds 0.96 electrons, and the two across it 0.88 each on average. These counts move charge from anions to cations, so they compare only between sites with like neighbours, and to about 0.03 electron. In our tests an imbalance of under 0.2 electron followed the gradient poorly.", "At Fe and Mn, a coarser mesh of k-points may change the gradient by up to a quarter, or by 0.04 × 10²¹ V/m² where it is small.", "The remaining notes are on the crystal's structure and ground state.", "The crystal's relaxation moved far from the starting structure.", "Another structure of this formula, one from the Materials Project in space group F-43m, lies 23 meV per atom below the crystal."]}, "run_times": {"this_property": ["r²SCAN single point with electric field gradients, 2 runs (4 atoms, spin-polarised): 34 s (7,680 k-points) and 63 s (19,360 k-points) on 16 vCPUs (AMD EPYC).", "r²SCAN single point (4 atoms, 4,056 k-points, spin-polarised): 65 s on 4 vCPUs (AMD EPYC).", "Together these used 30 vCPU-minutes."]}}